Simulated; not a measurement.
{"series": "Mo((CH3)3CN)(N(CH3)2)2* → Mo((CH3)3CN)(N(CH3)2)* + N(CH3)2*, on the clean faces of conductors", "what_changes": "the face", "about": "These values are gathered from the members' own records, and the series may have further members that aren't given here. A pair of members is compared in the methods that have both. The methods disagree on it if two put it in opposite orders, each by more than any stated margin, and it's otherwise too close to tell if one is within that margin. Signs are counted likewise. A percentage is null where the mean size is within the margin. Agreement between methods doesn't show that they're right.", "quantities": [{"quantity": "the reaction's energy, in eV", "methods_and_checks": ["Plane-wave PAW DFT. rev-vdW-DF2 made the structures and vibrations, from starts that learned potentials proposed, and r²SCAN+rVV10, optB88-vdW and RPBE are single points on those structures. optB88-vdW is close kin to rev-vdW-DF2, so their agreement shows little, and RPBE has no dispersion, so it binds large fragments too weakly. A star marks what is adsorbed. Each fragment is alone in its cell on a clean face, where a film that grows is crowded and rough. Energies are electronic, with no zero-point energy unless they say so. Against 9 binding energies of H, O and small molecules on Ru, Rh and Ir, derived from measurements, the mean absolute error was 0.33 eV (29% of the mean size) in rev-vdW-DF2, 0.49 (43%) in r²SCAN+rVV10, 0.33 (29%) in optB88-vdW and 0.29 (25%) in RPBE. In rev-vdW-DF2, all of them were too strong. RPBE's error is mostly that of NH₃ and two alkanes, which it binds too weakly or not at all. In rev-vdW-DF2, 7 differences between them of over 0.2 eV (0.61 on average) were 25% off, and 100% had the right sign. So rev-vdW-DF2 missed our pass mark (0.2 eV and 25%, with differences under 50% off and 85% right in sign). Trends between faces are barely tested. No measured case had a halogen, a precursor or a large ligand, or was on Mo or a compound. In all 26 whole reactions that were checked against tabulated enthalpies (of metal halides, carbonyls and RuO₄), all four methods put the way from the gaseous precursor to the film too far uphill, by a mean 1.6 to 1.9 eV a molecule (47% to 57% of the mean size). Their spread doesn't show this error, and how it's shared among the steps is unknown."], "members": [{"member": "Mo(110)", "rev-vdW-DF2": -0.39, "r²SCAN+rVV10": -0.46, "optB88-vdW": -0.36, "RPBE": -0.21}, {"member": "Mo(111)", "rev-vdW-DF2": -0.66, "r²SCAN+rVV10": -0.89, "optB88-vdW": -0.56, "RPBE": -0.37}, {"member": "Mo(321)", "note": "Mo((CH3)3CN)(N(CH3)2)* has a ligand that touches its Mo only by another atom than the usual N, which is 3.60 Å away.", "rev-vdW-DF2": -1.32, "r²SCAN+rVV10": -1.46, "optB88-vdW": -1.25, "RPBE": -1.74}, {"member": "Mo₃Si(110)", "rev-vdW-DF2": -0.63, "r²SCAN+rVV10": -0.59, "optB88-vdW": -0.58, "RPBE": -0.52}, {"member": "Mo₅Si₃(110)", "note": "Mo((CH3)3CN)(N(CH3)2)* has a ligand that touches its Mo only by another atom than the usual N, which is 3.25 Å away.", "rev-vdW-DF2": -1.32, "r²SCAN+rVV10": -1.37, "optB88-vdW": -1.26, "RPBE": -1.03}, {"member": "hexagonal MoSi₂(10-11)", "rev-vdW-DF2": -0.69, "r²SCAN+rVV10": -0.79, "optB88-vdW": -0.61, "RPBE": -0.27}, {"member": "tetragonal MoSi₂(110)", "rev-vdW-DF2": 0.02, "r²SCAN+rVV10": 0.09, "optB88-vdW": 0.02, "RPBE": -0.18}, {"member": "tetragonal MoSi₂(112)", "rev-vdW-DF2": -0.64, "r²SCAN+rVV10": -0.76, "optB88-vdW": -0.62, "RPBE": -0.87}, {"member": "β-Mo₂N(001)", "note": "Mo((CH3)3CN)(N(CH3)2)* had the program's warning on its electronic state: density in vacuum.", "rev-vdW-DF2": -0.07, "r²SCAN+rVV10": 0.07, "optB88-vdW": -0.05, "RPBE": -0.43}], "agreement": {"margin": 0.05, "all methods but RPBE": {"on_each_member's_sign": {"agree": 7, "disagree": 1, "too_close_to_tell": 1}, "on_each_pair's_order": {"agree": 28, "disagree": 1, "too_close_to_tell": 7}}, "all methods": {"on_each_member's_sign": {"agree": 7, "disagree": 2}, "on_each_pair's_order": {"agree": 24, "disagree": 6, "too_close_to_tell": 6}}, "r²SCAN+rVV10 against rev-vdW-DF2": {"on_each_member's_sign": {"agree": 7, "disagree": 1, "too_close_to_tell": 1}, "on_each_pair's_order": {"agree": 29, "disagree": 0, "too_close_to_tell": 7}, "mean_difference": -0.0511, "mean_absolute_difference_as_percent_of_the_mean_size": 16.7, "mean_absolute_difference_in_changes_between_members_as_percent_of_their_mean_size": 25.5}, "optB88-vdW against rev-vdW-DF2": {"on_each_member's_sign": {"agree": 7, "disagree": 0, "too_close_to_tell": 2}, "on_each_pair's_order": {"agree": 29, "disagree": 0, "too_close_to_tell": 7}, "mean_difference": 0.0478, "mean_absolute_difference_as_percent_of_the_mean_size": 7.5, "mean_absolute_difference_in_changes_between_members_as_percent_of_their_mean_size": 7.3}, "RPBE against rev-vdW-DF2": {"on_each_member's_sign": {"agree": 8, "disagree": 0, "too_close_to_tell": 1}, "on_each_pair's_order": {"agree": 25, "disagree": 4, "too_close_to_tell": 7}, "mean_difference": 0.00889, "mean_absolute_difference_as_percent_of_the_mean_size": 43.6, "mean_absolute_difference_in_changes_between_members_as_percent_of_their_mean_size": 69.1}}}, {"quantity": "the barrier, as the rise from the reactants to the highest of them, the top and the products, in eV", "methods_and_checks": ["Plane-wave PAW DFT. rev-vdW-DF2 made the structures and vibrations, from starts that learned potentials proposed, and r²SCAN+rVV10, optB88-vdW and RPBE are single points on those structures. optB88-vdW is close kin to rev-vdW-DF2, so their agreement shows little, and RPBE has no dispersion, so it binds large fragments too weakly. A star marks what is adsorbed. Each fragment is alone in its cell on a clean face, where a film that grows is crowded and rough. Energies are electronic, with no zero-point energy unless they say so. Against 15 barriers of small molecules on Ru, Rh, Ir and NiAl, derived from measurements (three are those of functionals that match molecular beams, one of them RPBE), the mean absolute error was 0.41 eV (46% of the mean size) in rev-vdW-DF2, 0.50 (55%) in r²SCAN+rVV10, 0.35 (39%) in optB88-vdW and 0.16 (18%) in RPBE. On average rev-vdW-DF2 put the 7 from the gas 0.56 eV (77%) too low, the 5 splittings on the surface 0.29 eV (31%) too low and the 3 recombinations 0.28 eV (22%) too high. In rev-vdW-DF2, 29 differences between them of over 0.2 eV (0.87 on average) were 58% off, and 86% had the right sign. So rev-vdW-DF2 missed our pass mark (0.2 eV and 25%, with differences under 50% off and 85% right in sign). RPBE met it. Trends between faces are barely tested. No measured case had a halogen, a precursor or a large ligand, or was on Mo or a silicide. In all 26 whole reactions that were checked against tabulated enthalpies (of metal halides, carbonyls and RuO₄), all four methods put the way from the gaseous precursor to the film too far uphill, by a mean 1.6 to 1.9 eV a molecule (47% to 57% of the mean size). Their spread doesn't show this error, and how it's shared among the steps is unknown."], "members": [{"member": "Mo(110)", "rev-vdW-DF2": 0.58, "r²SCAN+rVV10": 0.6, "optB88-vdW": 0.59, "RPBE": 0.9}, {"member": "Mo(111)", "rev-vdW-DF2": 0.19, "r²SCAN+rVV10": 0.08, "optB88-vdW": 0.24, "RPBE": 0.52}, {"member": "Mo(321)", "note": "Mo((CH3)3CN)(N(CH3)2)* has a ligand that touches its Mo only by another atom than the usual N, which is 3.60 Å away.", "rev-vdW-DF2": 0.27, "r²SCAN+rVV10": 0.27, "optB88-vdW": 0.31, "RPBE": 0.22}, {"member": "Mo₃Si(110)", "rev-vdW-DF2": 0.36, "r²SCAN+rVV10": 0.4, "optB88-vdW": 0.38, "RPBE": 0.59}, {"member": "Mo₅Si₃(110)", "note": "Mo((CH3)3CN)(N(CH3)2)* has a ligand that touches its Mo only by another atom than the usual N, which is 3.25 Å away. ", "rev-vdW-DF2": 0.06, "r²SCAN+rVV10": 0.07, "optB88-vdW": 0.05, "RPBE": 0.0}, {"member": "hexagonal MoSi₂(10-11)", "note": "On the lowest proposed path DFT couldn't converge this step's saddle, so the barrier is only an estimate, which may be too high or too low.", "rev-vdW-DF2": 0.4, "r²SCAN+rVV10": 0.63, "optB88-vdW": 0.35, "RPBE": 0.19}, {"member": "tetragonal MoSi₂(110)", "rev-vdW-DF2": 0.63, "r²SCAN+rVV10": 0.72, "optB88-vdW": 0.6, "RPBE": 0.7}, {"member": "tetragonal MoSi₂(112)", "rev-vdW-DF2": 0.23, "r²SCAN+rVV10": 0.29, "optB88-vdW": 0.21, "RPBE": 0.12}, {"member": "β-Mo₂N(001)", "note": "On the lowest proposed path DFT couldn't converge this step's saddle, so the barrier is only an estimate, which may be too high or too low. Mo((CH3)3CN)(N(CH3)2)* had the program's warning on its electronic state: density in vacuum. The top had the program's warning on its electronic state: density in vacuum.", "rev-vdW-DF2": 0.44, "r²SCAN+rVV10": 0.51, "optB88-vdW": 0.45, "RPBE": 0.32}], "agreement": {"margin": 0.05, "all methods but RPBE": {"on_each_member's_sign": {"agree": 8, "disagree": 0, "too_close_to_tell": 1}, "on_each_pair's_order": {"agree": 28, "disagree": 1, "too_close_to_tell": 7}}, "all methods": {"on_each_member's_sign": {"agree": 8, "disagree": 0, "too_close_to_tell": 1}, "on_each_pair's_order": {"agree": 24, "disagree": 8, "too_close_to_tell": 4}}, "r²SCAN+rVV10 against rev-vdW-DF2": {"on_each_member's_sign": {"agree": 9, "disagree": 0}, "on_each_pair's_order": {"agree": 29, "disagree": 0, "too_close_to_tell": 7}, "mean_difference": 0.0456, "mean_absolute_difference_as_percent_of_the_mean_size": 19.9, "mean_absolute_difference_in_changes_between_members_as_percent_of_their_mean_size": 44.7}, "optB88-vdW against rev-vdW-DF2": {"on_each_member's_sign": {"agree": 8, "disagree": 0, "too_close_to_tell": 1}, "on_each_pair's_order": {"agree": 30, "disagree": 0, "too_close_to_tell": 6}, "mean_difference": 0.00222, "mean_absolute_difference_as_percent_of_the_mean_size": 7.6, "mean_absolute_difference_in_changes_between_members_as_percent_of_their_mean_size": 17.8}, "RPBE against rev-vdW-DF2": {"on_each_member's_sign": {"agree": 8, "disagree": 0, "too_close_to_tell": 1}, "on_each_pair's_order": {"agree": 26, "disagree": 4, "too_close_to_tell": 6}, "mean_difference": 0.0444, "mean_absolute_difference_as_percent_of_the_mean_size": 47.5, "mean_absolute_difference_in_changes_between_members_as_percent_of_their_mean_size": 107.3}}}]}